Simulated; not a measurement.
{"formula": "HfNbMn", "space_group": "I4mm", "property": "relaxed structure and formation energy", "method": {"name": "r²SCAN", "program": "dft", "known_error": "On alloys and other crystals with few anions or none in our tests, it missed measured formation enthalpies by 0.05 eV per atom and volumes by 1.5% on average. Its competing phases and elements may have used any of our builds. Put on one zero, their energies agreed within 0.13 meV per atom in nine of ten, but about one magnetic run in fifty ended in another state."}, "notes": ["A learned potential took the relaxation's first steps, and DFT finished it. No distortion of lower symmetry was looked for, except any that an order of spins or orbitals brings, so the crystal may be unstable against one.", "The values with spin–orbit coupling rest on a further run, with no atom moved. All the others leave it out.", "The hull is built from a list of measured and predicted phases of these elements, in the same method. Most of those were relaxed by a learned potential and then loosely by DFT, which in a few left the potential's cell as it was.", "In our tests the cohesive energies of 22 transition metals missed by 0.4 eV per atom on average, and a compound carries its elements' errors in proportion.", "The states at the Fermi level are averaged over about 0.1 eV.", "The formation energy is relative to hcp Hf, bcc Nb and antiferromagnetic δ-Mn (lower in r²SCAN than its usual form).", "Our list of phases has no other structure of this formula, so none was compared."], "values": {"formation_energy_eV_per_atom": 0.044, "energy_above_hull_meV_per_atom": 140, "cohesive_energy_eV_per_atom": 5.3, "band_gap_eV": 0.0, "states_at_fermi_level_per_eV_per_atom": 0.85, "unenhanced_sommerfeld_coefficient_mJ_per_K2_per_mol_of_atoms": 2.01, "density_g_per_cm3": 10.94, "volume_Å3_per_atom": 16.51, "magnetic_order": "none", "formation_energy_with_spin_orbit_eV_per_atom": 0.036, "band_gap_with_spin_orbit_eV": 0.0, "states_at_fermi_level_with_spin_orbit_per_eV_per_atom": 0.85, "dimensions_of_bonding": 3, "is_polar": true, "nearest_neighbours_Å": {"Nb–Mn": 2.62, "Hf–Mn": 2.76}, "neighbours": {"Hf": "5 Mn (4 at 2.76 and 1 at 3.40 Å), 5 Nb (4 at 2.98 and 1 at 3.05 Å) and 4 Hf at 3.13 Å", "Nb": "4 Mn at 2.62 Å, 5 Hf (4 at 2.98 and 1 at 3.05 Å) and 4 Nb at 3.13 Å", "Mn": "4 Nb at 2.62 Å, 5 Hf (4 at 2.76 and 1 at 3.40 Å) and 4 Mn at 3.13 Å"}, "lowest_mixture_of_other_formulas": [{"formula": "HfMn2", "space_group": "P6_3/mmc", "share_of_atoms": 0.5, "formation_energy_eV_per_atom": -0.192, "structure_is_from": "the Materials Project"}, {"formula": "Nb", "share_of_atoms": 0.333}, {"formula": "Hf", "share_of_atoms": 0.167}], "energy_above_that_mixture_meV_per_atom": 140}, "structure": {"cell": {"a": 3.135, "c": 10.085}, "sites": [["Hf", "2a", 0, 0, 0], ["Nb", "2a", 0, 0, 0.3021], ["Mn", "2a", 0, 0, 0.6631]], "relaxed_in": "r²SCAN", "before_relaxation": {"source": "a calculated one from the Alexandria database", "space_group": "I4mm", "cell": {"a": 3.15, "c": 10.107}, "sites": [["Hf", "2a", 0, 0, 0], ["Nb", "2a", 0, 0, 0.3039], ["Mn", "2a", 0, 0, 0.6642]]}}, "notes_on_the_results": {"notes": ["This is the lowest state found from ten collinear starts. With the two compared states relaxed and with the full k-points, this state lies 54 meV per Mn below the state whose large Mn spins are parallel. Of the final runs with clear moments, the lowest is antiferromagnetic, with moments of up to 2.9 μB, and lies 29 meV per Mn above the ground state."]}, "run_times": {"relaxation_and_ground_state": ["The learned potential PET-OMat, first guess at the structure, which DFT may not use (3 atoms): 10 s on 4 vCPUs (AMD EPYC).", "r²SCAN single point, 14 runs: from 7 s (3 atoms, 784 k-points, light settings) to 59 s (6 atoms, 400 k-points, spin-polarised, light settings) on 4 vCPUs (Intel Xeon), summing to 5.6 min.", "r²SCAN single point (12 atoms, 256 k-points, spin-polarised, light settings): 28 s on 16 vCPUs (Intel Xeon).", "r²SCAN relaxation, 2 runs (3 atoms, 800 k-points): 17 s (6 steps) and 40 s (spin-polarised, 7 steps) on 4 vCPUs (Intel Xeon).", "r²SCAN relaxation, 4 runs: from 9 s (3 atoms, 3,969 k-points, 6 steps) to 28 s (3 atoms, 4,000 k-points, spin-polarised, 5 steps) on 16 vCPUs, summing to 79 s.", "r²SCAN single point (3 atoms, 576 k-points, spin-polarised, light settings): 20 s on 4 vCPUs (Intel Xeon).", "r²SCAN single point with band energies (3 atoms, 972 k-points, bands at 349 k-points): 21 s on 4 vCPUs (Intel Xeon).", "r²SCAN single point with density of states (3 atoms, 3,087 k-points): 29 s on 4 vCPUs (Intel Xeon).", "r²SCAN+SOC single point with density of states (3 atoms, 3,087 k-points): 10 s on 16 vCPUs (AMD EPYC).", "Together these used 63 vCPU-minutes."]}}